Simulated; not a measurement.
{"formula": "CsK2Sc(PO4)2", "space_group": "P-3m1", "property": "orbital make-up of the electronic states", "method": {"name": "r²SCAN, with Löwdin's projections of the states", "program": "our DFT code", "known_error": "In our tests on 61 crystals, our DFT code and VASP agreed within 0.05 eV on a centre and 1 point on a share nine times in ten, but another choice of orbitals often changes a share by 10 to 60% of itself, and typically moves a centre by 0.1 eV, or by 0.3 for an early metal's d and 0.7 for a metal's p."}, "notes": ["Our DFT code projects the states on free atoms' orbitals, made orthogonal by Löwdin's method, and our own script averages over energy, so counts and shares are approximate.", "A shell's centre is the mean energy of the middle 80% of its filled states, over all its element's atoms, and its marks are the means around their 10% and 90% points. Its count includes its share of the bonds, so a formally empty shell has one too.", "What a shell has below the lowest energy that is counted, as in the 2s bands of N, O and F, is left out, so its count can be short.", "Energies are from the valence-band top, and states are counted down to −12 eV, or −17 for Cs 5p and K 3p. A shell may have gaps between its marks, so its centre is a mean and needn't be a level. Weight in a distant band can pull a mark far out, and the centre too.", "The shares of the highest filled and the lowest empty state are means over any states that are degenerate with them. Those within 0.3 eV can differ, since a flatter band nearby can outweigh that state.", "The rest of the states lies in shells that aren't named, such as most elements' outer s, or in no orbital, as between the atoms. Most metals' empty p shells aren't projected on, so their neighbours' counts and shares take in part of that weight.", "The empty d shell of Cs isn't projected on, so the other atoms' shares take in part of that weight.", "The d shell of Sc is wide enough to take in part of the neighbours' states, so its weight in the filled states can be too high.", "These states are calculated without spin–orbit coupling, which would split Cs 5p.", "The remaining notes are on the crystal's structure and ground state.", "The gap in r²SCAN is typically 20 to 30% too narrow, by our tests."], "values": {"filled_shells": {"Cs 5p": {"electrons_per_atom": 5.9, "centre_eV": -6.27, "lower_mark_eV": -6.4, "upper_mark_eV": -5.1}, "K 3p": {"electrons_per_atom": 6.0, "centre_eV": -11.75, "lower_mark_eV": -11.8, "upper_mark_eV": -11.7}, "Sc 3d": {"electrons_per_atom": 1.2, "centre_eV": -3.69, "lower_mark_eV": -7.0, "upper_mark_eV": -1.1}, "P 3p": {"electrons_per_atom": 1.1, "centre_eV": -4.82, "lower_mark_eV": -5.9, "upper_mark_eV": -2.5}, "O 2p": {"electrons_per_atom": 5.1, "centre_eV": -2.53, "lower_mark_eV": -5.9, "upper_mark_eV": -0.3}}, "shares_within_0.3_eV_of_the_valence_band_top_percent": {"O 2p": 98, "the rest": 2}, "shares_within_0.3_eV_of_the_conduction_band_bottom_percent": {"Sc 3d": 86, "O 2p": 5, "P 3p": 4, "the rest": 5}, "shares_of_the_highest_filled_state_percent": {"O 2p": 98, "Sc 3d": 1, "the rest": 1}, "shares_of_the_lowest_empty_state_percent": {"Sc 3d": 84, "P 3p": 7, "O 2p": 3, "the rest": 6}}, "structure": {"cell": {"a": 5.507, "c": 7.863}, "sites": [["Cs", "1a", 0, 0, 0], ["K", "2d", "1/3", "2/3", 0.2563], ["Sc", "1b", 0, 0, 0.5], ["P", "2d", "1/3", "2/3", 0.7201], ["O", "2d", "1/3", "2/3", 0.9125], ["O", "6i", 0.1807, 0.8193, 0.6519]], "relaxed_in": "r²SCAN", "starting_structure": "a measured one from the Crystallography Open Database"}, "ground_state": {"method": "r²SCAN", "program": "our DFT code", "energy_above_hull_meV_per_atom": 0, "magnetic_order": "none"}, "notes_on_the_results": {"notes": ["The highest energy at which Cs 5p holds most of the states is −6.09 eV, and the next band begins 0.15 eV above that. The highest energy at which K 3p holds most of the states is −11.64 eV, and the next band begins 3.45 eV above that."]}, "run_times": {"this_property": ["Our DFT code, r²SCAN single point with density of states (14 atoms, 144 k-points, 1,008-point k-mesh for the density of states): 12 s on 16 vCPUs (AMD EPYC)."]}}